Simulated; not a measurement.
{"material": "amorphous Si₉₀Ca₁₀ oxide", "family": "silicate glasses and oxynitrides", "design": {"base": "Si", "second": "Ca", "second_percent": 10, "third": null, "third_percent": 0, "fourth": null, "fourth_percent": 0, "nitrogen": 0}, "nominal_atomic_percent": {"Ca": 3.45, "O": 65.52, "Si": 31.03}, "method": "One cell of this glass, which learned potentials quenched from the melt and DFT then relaxed. One cell's values scatter about the glass's. Springs kept the hot anions from pairing. So fast a quench leaves more disorder than a real glass has, and the composition may really crystallise or unmix. VASP then calculated the cells in r²SCAN+rVV10 at one k-point, without spin. A cell counts as relaxed if no force is over 0.15 eV/Å. A learned potential proposes how the ions follow a strain or a field, and directions in which it slides are pinned. That can leave one cell's modulus a fifth too high. The moduli are Voigt's averages, an upper bound. Neighbours are counted within 1.32 times the cation's usual distance to its three nearest anions, and their means are over the cations. The mean bond length averages each kind of bond's median. The formation energy is from the elements' crystals and molecules, whose runs had their own cutoff and k-meshes, with no correction. The electrons' responses are plain r²SCAN's. The spectrum is of independent electrons on a finer mesh, with the empty bands raised by HSE06's shift. Tauc's line is fitted where α is 30,000 to 200,000 per cm, and no gap is given where it ends well below the cells' lowest transitions. The index is at 633 nm, from ε∞ in a finite field, with that spectrum's dispersion.", "check_against_measurements": {"summary": "Against measurements on dense films and bulk glasses of oxides and oxynitrides, this method's mean error, and its root-mean-square error in a change, were: density 1% low and 5% (45 cases); Young's modulus 18% low and 21% (29 cases); index 1% high and 3% (34 cases); dielectric constant κ 3% low and 37% (76 cases); Tauc gap 13% low and 23% (31 cases, and 1 with no value). Over amorphous materials of all sorts, they were 1% high and 2% for 50 bond lengths, and 1% high and 13% for 53 coordination numbers. No formation energy or thermal conductivity was compared.", "properties": {"density": {"bar": "met", "least_change_taken_as_resolved": "12%"}, "Young's modulus": {"bar": "missed, with an error in a change of 21% (23% among films), against a bar of 11% and 64% for predicting no change", "least_change_taken_as_resolved": "26%"}, "refractive index": {"bar": "missed, with an error in a change of 4.1% among films, against a bar of 3.5% and 19% for predicting no change", "least_change_taken_as_resolved": "7%"}, "dielectric constant κ": {"bar": "missed, with an error in a change of 37% (45% among films), against a bar of 15% and 90% for predicting no change", "least_change_taken_as_resolved": "45%"}, "Tauc gap": {"bar": "missed, with an error in a change of 23%, against a bar of 9% and 39% for predicting no change", "least_change_taken_as_resolved": "26%"}, "mean bond length": {"bar": "missed, with an error in a change of 2.7% among films, against a bar of 2% and 22% for predicting no change", "least_change_taken_as_resolved": "4%"}, "mean coordination number": {"bar": "missed, with an error in a change of 13% (15% among films), against a bar of 10% and 69% for predicting no change", "least_change_taken_as_resolved": "17%"}}}, "atoms_in_the_cell": {"Ca": 4, "O": 66, "Si": 31}, "density_g_per_cm3": 2.247, "youngs_modulus_gpa": 49.593, "mean_coordination": 4.143, "mean_bond_length_angstrom": 1.732, "formation_energy_ev_per_atom": -3.002, "static_dielectric_constant": 4.346, "refractive_index": 1.479, "tauc_gap_ev": 7.286, "bulk_modulus_gpa": 32.023, "shear_modulus_gpa": 19.967, "electronic_dielectric_constant": 2.162, "hse06_gap_between_levels_at_gamma_ev": 5.965, "failures": [], "structure_from_the_learned_potential": {"cubic_cell_side_angstrom": 11.58, "positions_angstrom": {"Ca": [[5.629, 11.113, 1.809], [6.901, 11.354, 7.781], [2.15, 11.144, 1.995], [9.023, 2.178, 7.581]], "O": [[8.241, 6.432, 9.882], [0.73, 4.803, 1.428], [5.993, 7.464, 10.951], [3.1, 4.107, 8.59], [9.789, 10.015, 1.195], [2.247, 2.632, 1.402], [11.21, 0.886, 8.314], [8.325, 8.712, 11.163], [9.741, 5.766, 3.655], [0.687, 1.682, 3.771], [10.278, 9.542, 5.677], [7.121, 8.572, 8.885], [9.005, 7.633, 1.89], [4.001, 10.802, 3.329], [8.546, 7.994, 4.447], [3.818, 0.524, 0.798], [1.816, 9.317, 1.068], [7.087, 1.027, 3.288], [9.667, 1.379, 3.469], [6.787, 3.08, 11.212], [4.624, 5.234, 11.102], [5.802, 3.953, 8.802], [1.791, 8.761, 10.026], [4.567, 5.368, 6.93], [8.457, 3.763, 9.358], [4.26, 6.915, 9.037], [10.614, 6.249, 6.085], [5.794, 11.329, 5.254], [3.441, 5.049, 1.817], [3.408, 0.898, 5.249], [11.165, 3.816, 4.786], [10.279, 0.132, 10.699], [10.013, 5.39, 8.56], [0.825, 7.037, 0.099], [4.351, 2.715, 6.851], [11.001, 8.171, 3.566], [1.8, 2.875, 5.88], [7.165, 9.651, 1.757], [4.77, 2.975, 1.177], [5.659, 7.715, 6.907], [11.278, 0.518, 1.588], [3.709, 9.949, 5.884], [6.298, 4.953, 1.491], [1.796, 4.794, 10.699], [1.558, 11.406, 9.681], [3.384, 2.543, 10.623], [1.105, 2.576, 9.488], [7.708, 9.305, 6.557], [1.917, 4.035, 3.605], [8.681, 0.793, 1.107], [8.228, 10.641, 4.434], [7.029, 1.675, 8.862], [1.329, 9.013, 5.182], [8.62, 4.827, 0.104], [10.764, 5.153, 10.79], [3.047, 7.583, 6.737], [8.071, 3.13, 2.053], [8.162, 6.775, 7.136], [7.797, 1.146, 6.024], [11.139, 9.886, 9.026], [9.06, 4.461, 6.148], [3.452, 7.54, 11.519], [8.937, 11.378, 8.377], [11.551, 10.82, 3.802], [1.771, 9.737, 7.631], [2.331, 1.135, 7.647]], "Si": [[0.998, 3.105, 4.511], [1.185, 9.899, 9.124], [9.24, 5.125, 10.115], [6.963, 3.079, 9.594], [4.349, 6.895, 7.42], [8.477, 9.015, 1.17], [4.789, 4.599, 1.014], [2.088, 4.155, 2.012], [9.588, 7.366, 3.353], [8.385, 1.625, 2.462], [0.55, 5.468, 11.517], [7.262, 0.326, 4.788], [7.473, 4.018, 0.808], [10.309, 11.279, 9.113], [4.209, 11.11, 4.866], [11.461, 9.356, 4.568], [2.454, 9.046, 6.359], [2.349, 3.543, 9.884], [7.433, 7.74, 10.274], [2.999, 1.925, 6.413], [4.553, 6.794, 10.633], [1.186, 1.133, 8.786], [7.168, 7.999, 7.377], [10.178, 5.049, 5.037], [4.519, 4.018, 7.826], [11.118, 0.698, 3.214], [9.434, 5.78, 7.159], [10.01, 11.51, 0.678], [1.955, 8.202, 11.559], [8.708, 9.365, 5.277], [3.57, 2.067, 0.582]]}}, "structure_relaxed_by_dft": {"cubic_cell_side_angstrom": 11.554, "positions_angstrom": {"Ca": [[5.62, 11.094, 1.834], [6.83, 11.378, 7.774], [2.142, 11.104, 1.976], [8.987, 2.187, 7.56]], "O": [[8.263, 6.475, 9.859], [0.71, 4.714, 1.469], [5.978, 7.427, 10.917], [3.088, 4.083, 8.575], [9.789, 10.017, 1.172], [2.262, 2.577, 1.402], [11.215, 0.845, 8.252], [8.257, 8.771, 11.131], [9.695, 5.759, 3.639], [0.685, 1.667, 3.791], [10.256, 9.524, 5.66], [7.075, 8.574, 8.855], [8.99, 7.627, 1.848], [3.969, 10.757, 3.317], [8.514, 8.012, 4.404], [3.832, 0.484, 0.779], [1.804, 9.279, 1.058], [7.065, 1.058, 3.271], [9.647, 1.39, 3.448], [6.786, 3.111, 11.198], [4.621, 5.193, 11.072], [5.791, 3.977, 8.782], [1.697, 8.661, 10.006], [4.539, 5.337, 6.884], [8.443, 3.801, 9.335], [4.252, 6.871, 9.0], [10.611, 6.27, 6.055], [5.774, 11.301, 5.218], [3.423, 5.011, 1.804], [3.385, 0.889, 5.231], [11.164, 3.837, 4.776], [10.241, 0.159, 10.636], [10.028, 5.43, 8.547], [0.821, 6.96, 0.171], [4.354, 2.688, 6.843], [10.975, 8.146, 3.541], [1.767, 2.835, 5.931], [7.184, 9.672, 1.808], [4.782, 2.945, 1.19], [5.643, 7.684, 6.874], [11.263, 0.551, 1.558], [3.694, 9.927, 5.888], [6.277, 4.96, 1.514], [1.808, 4.728, 10.726], [1.533, 11.318, 9.683], [3.417, 2.506, 10.592], [1.116, 2.518, 9.491], [7.672, 9.316, 6.526], [1.976, 3.964, 3.632], [8.662, 0.822, 1.083], [8.233, 10.673, 4.429], [7.024, 1.704, 8.854], [1.328, 8.997, 5.154], [8.594, 4.889, 0.111], [10.757, 5.071, 10.775], [3.025, 7.55, 6.715], [8.077, 3.163, 2.054], [8.165, 6.801, 7.111], [7.732, 1.198, 6.012], [11.057, 9.837, 8.989], [9.054, 4.48, 6.146], [3.428, 7.496, 11.469], [8.898, 11.391, 8.306], [11.514, 10.787, 3.758], [1.745, 9.688, 7.622], [2.388, 1.084, 7.675]], "Si": [[1.008, 3.082, 4.538], [1.131, 9.822, 9.105], [9.239, 5.146, 10.092], [6.953, 3.114, 9.579], [4.334, 6.863, 7.381], [8.466, 9.029, 1.166], [4.783, 4.574, 1.019], [2.093, 4.094, 2.032], [9.554, 7.358, 3.321], [8.368, 1.648, 2.445], [0.55, 5.394, 11.534], [7.233, 0.359, 4.772], [7.469, 4.056, 0.821], [10.264, 11.254, 9.055], [4.186, 11.072, 4.853], [11.432, 9.333, 4.542], [2.437, 9.015, 6.343], [2.355, 3.5, 9.873], [7.411, 7.754, 10.245], [2.998, 1.895, 6.421], [4.54, 6.752, 10.596], [1.204, 1.079, 8.776], [7.144, 8.006, 7.344], [10.163, 5.059, 5.021], [4.507, 4.003, 7.803], [11.095, 0.704, 3.191], [9.439, 5.812, 7.146], [9.993, 11.515, 0.648], [1.924, 8.139, 11.542], [8.684, 9.373, 5.252], [3.591, 2.032, 0.58]]}}, "run_times": ["melt and quench on the learned potential PET-MAD-S 1.6 (with VASP's single points, to correct its pressure), 6 runs (99 to 101 atoms): 4,121 to 7,444 s each on 4 vCPUs (AMD EPYC).", "r²SCAN+rVV10 relaxation in VASP, 6 runs (99 to 101 atoms): 360 to 2,200 s each on 16 vCPUs (AMD EPYC, Intel Xeon).", "r²SCAN response to a field in VASP, 4 runs (99 to 101 atoms): 1,130 to 4,479 s each on 16 vCPUs (AMD EPYC).", "r²SCAN response to a field in VASP (again, by damped steps, as the Born charges had missed their sum rule) (99 atoms): 1,224 s on 16 vCPUs (Intel Xeon).", "r²SCAN+rVV10 force constants in VASP, 4 runs (99 to 101 atoms): 566 to 711 s each on 16 vCPUs (AMD EPYC, Intel Xeon).", "r²SCAN+rVV10 elastic constants in VASP, 6 runs (99 to 101 atoms): 735 to 1,186 s each on 16 vCPUs (AMD EPYC, Intel Xeon).", "HSE06 levels in VASP, 4 runs (99 to 101 atoms): 142 to 227 s each on 16 vCPUs (AMD EPYC, Intel Xeon).", "r²SCAN optical spectrum in VASP, 4 runs (99 to 101 atoms): 424 to 1,282 s each on 16 vCPUs (AMD EPYC, Intel Xeon)."]}